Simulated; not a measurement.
{"formula": "BaSr2Zn2", "space_group": "C2/c", "property": "Bader charges", "method": {"name": "r²SCAN, with Bader's analysis of the density", "program": "our DFT code", "known_error": "In our tests on over 100 crystals, our DFT code's and VASP's mean charges of an element differed by 0.01 e in the median, and by about 0.3 e at most, in perchlorates, where our DFT code's match a calculation with all the electrons."}, "notes": ["A Bader charge is not an oxidation state: in a salt it's usually smaller, and in an alloy it also counts how the atoms share the space.", "Our own script averages the atoms' charges, and gives any maximum of the density on a bond between two like atoms of a non-metal or metalloid to those atoms.", "Electrons between the atoms, as in an electride, count as an atom's unless the density has a maximum there."], "values": {"mean_charges_e": {"Ba": 1.05, "Sr": 0.76, "Zn": -1.28}, "mean_basin_volumes_Å3": {"Ba": 37.7, "Sr": 37.6, "Zn": 41.4}}, "structure": {"cell": {"a": 15.257, "b": 6.88, "c": 8.56, "beta": 119.47}, "sites": [["Ba", "4e", 0, 0.0994, 0.25], ["Sr", "8f", 0.2044, 0.4623, 0.8137], ["Zn", "8f", 0.0327, 0.3821, 0.922]], "relaxed_in": "r²SCAN", "starting_structure": "a calculated one from the Alexandria database"}, "ground_state": {"method": "r²SCAN", "program": "our DFT code", "energy_above_hull_meV_per_atom": 50, "magnetic_order": "none"}, "notes_on_the_results": {"notes": ["The remaining notes are on the crystal's structure and ground state.", "Another structure of this formula, one from Alexandria in space group P4/mbm, lies 18 meV per atom below the crystal."]}, "run_times": {"this_property": ["Our DFT code, r²SCAN single point with Bader charges (10 atoms, 240 k-points): 20 s on 16 vCPUs (Intel Xeon)."]}}